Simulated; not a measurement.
{"property": "migration barrier of a dopant or an impurity", "host": "TiC", "host_structure": "rock-salt", "guest": "Ge", "defect": "Ge on a site of Ti, paired with a vacancy of Ti", "definition": "The highest point of the lowest path that was found on which the guest can travel without end in at least one direction, counted from the defect's lowest form (a form is a relaxed local minimum). As for diffusion in equilibrium, the path needn't pass through that form, though a guest that starts there has to get out of it first. In r²SCAN that form isn't the plain pair here, but the same atoms rearranged: Ge on a site of Ti, with a site of C empty 2.2 Å from its own, and a host atom on another element's site. Only paths on which the vacancy stays within 4.4 Å of the guest's site count, so the path has any way that the vacancy needs round the guest as well as their exchange. At most one host atom may be on a site of another element, and it has to stay near the guest. It leaves out the energy to form the vacancy.", "method": "Plane-wave PAW DFT in our DFT code, on the host's r²SCAN lattice, with the supercell fixed and all atoms free. Forms were relaxed from many starts and joined by climbing-image elastic bands, in r²SCAN at 420 eV, in 128 sites with 2×2×2 k-points. In all it took 67 relaxations and 80 bands in r²SCAN. r²SCAN's barrier is from single points on the deciding structures, at 520 eV with 4×4×4 k-points. It has no spin polarisation. There is no zero-point, thermal, spin–orbit or added dispersion term.", "known_errors": "r²SCAN missed 10 measured activation energies of solutes in Cu and Al by 0.23 eV on average (at worst 0.56 too low). No other host was checked. The search can miss a lower form or path. A second one, with other random starts and twice the effort, moved 3 of 97 barriers by over 0.1 eV. VASP, on the same structures, came within 0.02 eV of 18 r²SCAN barriers of closed-shell defects in hosts with a gap, on average, and 0.11 at worst.", "doubts": ["The C atoms round a vacancy of Ti can bond to each other in many ways, of which a search meets only some. A missed form would make this barrier too low, and a missed path too high. Going by like guests in r²SCAN, those errors could reach about 1 and 2 eV.", "Some of these results are doubtful; see the notes after them."], "migration_barrier_eV": {"r2SCAN": 4.1}, "r2SCAN_barrier_is_for_travel": "in all three dimensions", "highest_hop_in_which_the_guest_moves": {"top_over_the_lowest_form_eV": {"r2SCAN": 2.21}, "top_over_its_own_lower_end_in_r2SCAN_as_relaxed_eV": 1.02}, "directions": {"about": "These are r²SCAN's as relaxed, and those by extent count from form A. Directions and planes are in the conventional cell, and stand for their equivalents, which together may span more dimensions than one path does. All but the lowest had a lighter search, and so are upper bounds.", "r2SCAN_barriers_by_extent_of_travel_eV": {"in all three dimensions": 4.05}}, "path": {"about": "Structures and energies here are r²SCAN's as relaxed, before the final single points, and energies count from form A. A letter stands for all of a form's copies by symmetry, and a hop may be taken either way. Up to five of the lowest forms are listed, with those on the path. Other atoms than those named may lie well off their sites. In this host, C atoms can leave their sites and bond to each other inside the vacancy of Ti, which a form's words don't show, so one that reads as the plain pair may not be.", "forms": {"A": {"r2SCAN_energy_eV": 0.0, "is": "Ge on a site of Ti, with a site of C empty 2.2 Å from its own, and a host atom on another element's site. Nearest to the guest are 4 C at 2.05 to 2.18 Å."}, "B": {"r2SCAN_energy_eV": 0.72, "is": "Ge on a site of Ti, with a site of C empty 2.2 Å from its own, and a host atom on another element's site. Nearest to the guest are 4 C at 2.01 to 2.21 Å."}, "C": {"r2SCAN_energy_eV": 1.1, "is": "Ge on a site of Ti, with a site of C empty 2.2 Å from its own, and a host atom on another element's site. Nearest to the guest are 5 C at 2.03 to 2.21 Å."}, "D": {"r2SCAN_energy_eV": 1.11, "is": "Ge 0.8 Å from a site of Ti, with a site of C empty 2.2 Å from its own, and a host atom on another element's site. Nearest to the guest are 3 C at 1.90 to 2.03 Å."}, "E": {"r2SCAN_energy_eV": 1.12, "is": "Ge on a site of Ti, with a site of C empty 2.2 Å from its own, and a host atom on another element's site. Nearest to the guest are 5 C at 2.08 to 2.20 Å."}, "F": {"r2SCAN_energy_eV": 1.14, "is": "Ge 0.8 Å from a site of Ti, with a site of C empty 2.2 Å from its own, and a host atom on another element's site. Nearest to the guest are 3 C at 1.90 to 2.02 Å."}, "G": {"r2SCAN_energy_eV": 2.09, "is": "Ge on a site of Ti, with a site of C empty 2.2 Å from its own, and a host atom on another element's site. Nearest to the guest are 3 C at 2.07 to 2.09 Å."}, "H": {"r2SCAN_energy_eV": 2.16, "is": "Ge on a site of Ti, with a site of C empty 2.2 Å from its own, and a host atom on another element's site. Nearest to the guest are 3 C at 2.06 to 2.09 Å."}, "I": {"r2SCAN_energy_eV": 2.25, "is": "Ge on a site of Ti, with a site of C empty 2.2 Å from its own, and a host atom on another element's site. Nearest to the guest are 3 C at 2.06 to 2.10 Å."}, "J": {"r2SCAN_energy_eV": 2.48, "is": "Ge 0.5 Å from a site of Ti, with a site of C empty 2.2 Å from its own, and a host atom on another element's site. Nearest to the guest are 3 C at 1.96 to 2.12 Å and 2 C at 2.41 to 2.43 Å."}, "K": {"r2SCAN_energy_eV": 2.66, "is": "Ge on a site of Ti, with a site of C empty 2.2 Å from its own, and a host atom on another element's site. Nearest to the guest are 3 C at 2.04 to 2.09 Å."}, "L": {"r2SCAN_energy_eV": 3.24, "is": "Ge on a site of Ti, with a site of C empty 2.2 Å from its own, and a host atom on another element's site. Nearest to the guest are 4 C at 2.03 to 2.30 Å."}, "M": {"r2SCAN_energy_eV": 3.35, "is": "Ge on a site of Ti, with a site of C empty 2.2 Å from its own, and a host atom on another element's site. Nearest to the guest are 3 C at 2.02 to 2.07 Å and 1 C at 2.44 Å."}, "N": {"r2SCAN_energy_eV": 3.48, "is": "Ge on a site of Ti, with a site of Ti empty 3.1 Å from its own. Nearest to the guest are 3 C at 2.04 to 2.06 Å and 1 C at 2.34 Å."}}, "hops": [{"hop": 1, "between": ["A", "I"], "largest_moves": "C by 1.9 Å", "r2SCAN_energies_along_it_eV": [0.0, 0.79, 3.06, 2.81, 2.71, 2.67, 2.25]}, {"hop": 2, "between": ["I", "K"], "largest_moves": "C by 1.2 Å", "r2SCAN_energies_along_it_eV": [2.25, 2.73, 2.71, 2.7, 2.66]}, {"hop": 3, "between": ["K", "G"], "largest_moves": "C by 0.8 Å", "r2SCAN_energies_along_it_eV": [2.66, 2.74, 2.43, 2.13, 2.09]}, {"hop": 4, "between": ["G", "H"], "largest_moves": "C by 2.0 Å", "r2SCAN_energies_along_it_eV": [2.09, 2.59, 2.81, 2.82, 2.77, 2.45, 2.16]}, {"hop": 5, "between": ["H", "L"], "largest_moves": "C by 1.8 Å and C by 1.3 Å", "r2SCAN_energies_along_it_eV": [2.16, 2.54, 3.02, 2.98, 3.04, 3.81, 3.49, 3.24]}, {"hop": 6, "between": ["M", "L"], "largest_moves": "Ti by 1.8 Å", "r2SCAN_energies_along_it_eV": [3.35, 3.46, 3.82, 4.05, 3.74, 3.36, 3.24], "is_the_highest": true}, {"hop": 7, "between": ["N", "M"], "largest_moves": "Ti by 0.7 Å and C by 0.7 Å", "r2SCAN_energies_along_it_eV": [3.48, 3.58, 3.71, 3.47, 3.35]}, {"hop": 8, "between": ["N", "J"], "largest_moves": "C by 1.2 Å and Ge by 0.4 Å", "r2SCAN_energies_along_it_eV": [3.48, 3.44, 3.47, 3.26, 2.89, 2.48]}, {"hop": 9, "between": ["J", "F"], "largest_moves": "C by 0.8 Å and Ge by 0.4 Å", "r2SCAN_energies_along_it_eV": [2.48, 2.5, 2.09, 1.44, 1.14]}, {"hop": 10, "between": ["F", "F"], "largest_moves": "Ge by 3.0 Å", "r2SCAN_energies_along_it_eV": [1.14, 1.54, 1.98, 1.98, 2.16, 2.01, 1.98, 1.6, 1.14]}], "a_sequence_of_hops_that_repeats": [1, 2, 3, 4, 5, 6, 7, 8, 9, 10, 9, 8, 7, 6, 5, 4, 3, 2, 1], "at_the_highest_saddle": "Nearest to the guest are 3 C at 2.01 to 2.09 Å and 1 C at 2.37 Å."}, "r2SCAN_as_relaxed_by_sites_in_the_supercell_eV": {"128": 4.05}, "structures": {"about": "The cells are the host's r²SCAN ones. The atoms are those within 4.5 Å of the guest, in Å from it, as r²SCAN relaxed them. The saddle needn't lie beside the lowest form.", "space_group": "Fm-3m (225)", "conventional_cell_ang": [[4.328, 0.0, 0.0], [0.0, 4.328, 0.0], [0.0, 0.0, 4.328]], "supercell_ang": [[0.0, 8.655, 8.655], [8.655, 0.0, 8.655], [8.655, 8.655, 0.0]], "lowest_form": ["Ge 0.00 0.00 0.00", "C 0.12 -2.04 0.00", "C -2.04 0.13 0.01", "C 0.12 0.13 -2.16", "C 0.13 0.13 2.17", "Ti -2.04 -2.04 0.00", "Ti -2.06 0.11 -2.18", "Ti 0.11 -2.06 2.18", "Ti 0.11 -2.07 -2.19", "Ti -2.07 0.11 2.19", "Ti 2.25 -2.17 0.00", "Ti -2.18 2.26 0.01", "Ti 2.24 0.11 -2.25", "Ti 0.10 2.24 2.26", "Ti 0.08 2.27 -2.25", "Ti 2.27 0.09 2.26", "C -2.05 -2.05 -2.16", "C -2.05 -2.04 2.17", "C 2.26 -2.03 -2.14", "C 2.20 2.94 -0.58", "C 2.32 2.22 1.89", "C 2.26 -2.04 2.14", "C -2.04 2.27 -2.14", "C -2.04 2.26 2.15", "C 2.21 2.32 -1.90", "C 2.93 2.24 0.57", "Ti 0.09 -4.23 0.00", "Ti -4.23 0.09 0.00", "Ti 0.10 0.11 -4.35", "Ti 0.10 0.11 4.35"], "highest_saddle": ["Ge 0.00 0.00 0.00", "C -2.00 0.07 0.13", "C 0.21 -2.04 0.16", "C 0.18 0.04 -2.08", "C 0.22 0.38 2.32", "Ti 1.17 2.26 1.07", "Ti -1.99 0.05 -2.06", "Ti -1.98 -2.10 0.13", "Ti 0.19 -2.11 -2.07", "Ti -2.07 2.21 0.11", "Ti 0.16 2.19 -2.10", "Ti -2.05 0.01 2.32", "Ti 0.19 -2.15 2.32", "Ti 2.36 0.02 -2.12", "Ti 2.33 -2.24 0.14", "C -0.39 1.63 2.86", "Ti 2.38 0.06 2.50", "C -1.98 -2.11 -2.04", "C -1.95 2.21 -2.01", "C -1.70 2.16 2.29", "C 3.10 1.72 -0.55", "C 2.35 2.15 -1.68", "C -1.97 -2.10 2.29", "C 2.33 -2.09 -2.01", "C 2.32 -2.08 2.29", "C 2.45 2.18 2.41", "Ti -4.16 0.05 0.13", "Ti 0.18 0.06 -4.22", "Ti 0.16 -4.28 0.12"]}, "notes_on_the_results": {"doubts": ["The search reached its limit of time before it had tried every likely hop, so a lower path is likelier than usual."]}, "warnings_in_any_run_including_those_set_aside": {"cutoff_below_recommended": "The cutoff of 420 eV is below the recommended 500 eV.", "neb_electronic_states": "The barrier may be based on energies from two different electronic states.", "neb_end_point": "The first end point is at least 0.095 eV higher than another geometry on the same side of the energy maximum, so the barrier from this end point is underestimated.", "barrier_in_doubt": "The path is highest at an end point, so it has no barrier, to the accuracy of force_tolerance."}, "run_times": ["a stretch of the search, which is many r²SCAN relaxations and elastic bands, in our DFT code, 12 runs (127 atoms): 827 to 7,990 s each on 16 vCPUs (AMD EPYC).", "r²SCAN single point, at the higher cutoff and on the finer mesh, in our DFT code, 4 runs (127 atoms): 252 to 385 s each on 16 vCPUs (AMD EPYC)."]}